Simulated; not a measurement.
{"formula": "MgMo2O7", "space_group": "P2_1/c", "property": "refractive index and optical absorption", "method": {"name": "r²SCAN by independent particles, moved to HSE06's gap, without excitons, local fields, phonons or spin–orbit coupling", "program": "dft", "known_error": "In our tests on 54 crystals with direct gaps over 1.2 eV, it missed the refractive index measured below the gap by 3% on average, while Abbe numbers were about a quarter too high, and absorption near the edge was often only half the measured."}, "notes": ["The onsets share the error of HSE06's gap. In our tests on 35 oxides of early transition metals to which it gave over 4 eV, HSE06's gap was always wider than the measured one, mostly an edge of absorption, by 1.0 eV on average.", "Coordinates of k are in the reciprocal axes of the conventional cell.", "The remaining notes are on the crystal's structure and ground state.", "In a wide-gap oxide of Ti, V, Nb, Ta, Mo or W, the gap in r²SCAN is typically 0 to 15% below the measured edge of absorption, by our tests."], "caution": "Some of these results are doubtful; see the notes after them.", "values": {"refractive_index_at_long_wavelengths": 1.9, "electronic_permittivity": 3.61, "refractive_index_at_589_nm": 1.95, "refractive_index_at_589_nm_by_polarisation": {"along a": 1.89, "along b": 1.97, "perpendicular to the ab plane": 1.98}, "birefringence_at_long_wavelengths": 0.089, "birefringence_at_589_nm": 0.092, "abbe_number": 27, "onset_of_direct_absorption_at_1_per_μm_eV": 5.17, "onset_above_band_gap_eV": 0.06, "onset_of_direct_absorption_at_10_per_μm_eV": 5.35, "direct_absorption_at_589_nm_per_μm": 0, "efficiency_of_an_ideal_solar_cell_0.5_μm_thick_by_direct_absorption_percent": 0.0}, "structure": {"cell": {"a": 8.139, "b": 5.707, "c": 15.036, "beta": 114.98}, "sites": [["Mg", "4e", 0.0145, 0.1273, 0.4101], ["Mo", "4e", 0.2468, 0.6262, 0.3633], ["Mo", "4e", 0.2915, 0.134, 0.1276], ["O", "4e", 0.1103, 0.6134, 0.2388], ["O", "4e", 0.1391, 0.1342, 0.565], ["O", "4e", 0.1769, 0.6303, 0.5966], ["O", "4e", 0.1945, 0.1085, 0.9217], ["O", "4e", 0.1975, 0.619, 0.9089], ["O", "4e", 0.3533, 0.1753, 0.2495], ["O", "4e", 0.4928, 0.6274, 0.3908]], "relaxed_in": "r²SCAN", "starting_structure": "a measured one from the Crystallography Open Database"}, "ground_state": {"method": "r²SCAN", "program": "dft", "energy_above_hull_meV_per_atom": 6, "magnetic_order": "none"}, "notes_on_the_results": {"notes": ["The DFT code lacked the memory to interpolate this spectrum, and summed it over its coarse mesh of k-points alone, so its values can be far off.", "Every transition is moved up by 1.06 eV, which makes the least direct gap 5.12 eV, as in HSE06. That is also its band gap.", "The transition across r²SCAN's least direct gap, at a point near k = (0.5, 0.26, −0.01), is weak: its Kane energy 2|p|²/m is 0.05 eV, as a mean over polarisations. That is summed over the 2 transitions within about 0.03 eV of the lowest. The first transition at that point whose mean Kane energy is 1 eV or more lies 0.47 eV higher.", "The polarisations' onsets lie close together: their spread, from where one reaches 1 per μm to where all do, is 0.03 eV.", "Up to 12 eV, the mean ε₂, smoothed, has peaks of 7.5 at 6.6 eV, 5.0 at 8.9 eV and 3.8 at 11.1 eV."]}, "run_times": {"this_property": ["HSE06 single point with band energies (40 atoms, 12 k-points, bands at 4 k-points): 11 min on 16 vCPUs (Intel Xeon).", "r²SCAN single point with independent-particle optics, 2 runs (40 atoms, 32 k-points): 1.7 min (1 k-point for the optics, 113 empty bands) and 2.2 min (170 empty bands) on 4 vCPUs (Intel Xeon 6975P-C).", "Together these used 3.2 vCPU-hours."]}}